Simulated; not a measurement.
{"material": "amorphous Si₄₉C₄₀H₁₁ at 2.428 g/cm³", "nominal_atomic_percent": {"C": 40.0, "H": 11.0, "Si": 49.0}, "how_its_cells_were_made": "Learned potentials (NEPs) cooled 6 melts of about 109 atoms (starting temperature 3400 to 3800 K) at 32 to 130 K/ps, at the stated density. Of several coolings of each, the amorphous one of lowest energy was annealed by the learned potential PET-MAD. The amorphous ones were 6 from the NEP fitted to PBEsol. VASP, in r²SCAN+rVV10 without spin, then relaxed each glass's atoms at 0 K. Springs hindered gas molecules from forming while it was hot. The density is an input. So fast a quench leaves far more dangling bonds than a real film has, and the composition may really crystallise or unmix.", "cell": "Number 1 of 6. One cell's values scatter about the glass's.", "atoms_in_the_cell": {"C": 43, "H": 12, "Si": 53}, "structure": {"method": "A learned potential's quench, last relaxed in r²SCAN+rVV10 by our DFT code.", "cubic_cell_side_angstrom": 11.132, "positions_angstrom": {"C": [[7.67, 7.75, 1.87], [2.67, 8.83, 1.84], [8.25, 2.81, 2.51], [1.97, 4.44, 6.87], [9.67, 4.76, 9.2], [1.64, 4.9, 9.88], [1.24, 5.95, 3.14], [10.11, 6.73, 11.04], [0.83, 10.97, 1.35], [3.74, 10.51, 10.9], [1.62, 1.67, 5.8], [2.14, 1.79, 9.0], [6.46, 0.47, 6.73], [8.02, 4.15, 0.1], [0.4, 2.58, 0.13], [5.54, 10.06, 2.32], [6.43, 3.19, 5.09], [4.31, 6.97, 3.47], [10.77, 8.29, 2.5], [11.07, 3.95, 0.84], [4.8, 7.51, 0.7], [1.5, 8.95, 9.99], [8.33, 1.65, 9.04], [3.01, 7.23, 8.07], [5.89, 8.6, 7.76], [8.79, 10.69, 2.04], [6.12, 4.95, 2.42], [3.45, 10.51, 7.56], [6.78, 4.1, 8.32], [7.18, 6.89, 9.9], [9.94, 9.79, 10.48], [3.55, 4.14, 4.36], [4.06, 1.07, 4.66], [3.2, 4.86, 1.36], [9.22, 1.43, 4.77], [5.19, 5.76, 6.21], [5.09, 2.4, 2.18], [6.9, 9.57, 10.74], [4.25, 2.9, 7.05], [4.67, 4.61, 9.89], [5.18, 1.46, 9.32], [1.86, 2.62, 2.59], [9.3, 5.63, 2.73]], "H": [[2.53, 6.52, 5.44], [6.11, 0.82, 0.53], [7.49, 9.3, 4.16], [8.92, 4.14, 4.86], [7.87, 5.38, 6.12], [1.29, 6.98, 0.72], [1.1, 9.14, 7.26], [10.63, 8.09, 3.58], [8.59, 9.98, 5.77], [9.54, 6.78, 7.24], [10.88, 10.6, 3.8], [2.23, 10.08, 5.1]], "Si": [[8.28, 3.47, 9.4], [0.46, 1.61, 1.73], [4.81, 7.05, 7.71], [2.78, 0.13, 5.83], [9.28, 4.07, 1.55], [10.79, 2.01, 5.94], [8.59, 5.83, 10.32], [2.39, 2.62, 7.31], [11.02, 5.11, 10.52], [5.68, 6.58, 4.64], [6.77, 3.43, 1.47], [0.52, 10.49, 10.69], [1.3, 7.57, 2.08], [5.96, 5.65, 9.15], [9.29, 1.28, 2.81], [9.5, 9.51, 8.63], [8.16, 2.95, 4.39], [4.56, 0.56, 2.89], [8.5, 10.33, 0.22], [2.63, 2.44, 4.3], [2.06, 2.98, 10.42], [1.44, 4.44, 2.06], [7.25, 8.61, 9.01], [10.65, 10.11, 2.41], [0.34, 1.38, 9.59], [3.76, 4.47, 6.16], [5.54, 10.61, 0.39], [4.63, 5.96, 1.84], [5.28, 10.15, 7.23], [5.26, 3.7, 3.64], [8.35, 0.28, 6.05], [3.44, 2.97, 1.37], [0.18, 4.39, 6.04], [6.67, 4.58, 6.5], [10.75, 5.59, 4.04], [5.11, 3.22, 8.75], [6.7, 1.13, 8.51], [3.12, 8.71, 11.09], [10.81, 8.14, 9.97], [10.42, 5.7, 7.75], [9.69, 0.91, 8.0], [6.6, 7.81, 0.29], [2.68, 10.68, 1.56], [5.33, 1.85, 5.89], [3.62, 0.51, 9.23], [7.46, 6.2, 2.99], [1.78, 5.8, 8.18], [4.4, 8.47, 2.32], [2.84, 5.93, 4.11], [7.37, 9.51, 2.69], [3.23, 5.18, 10.69], [2.29, 8.92, 8.15], [9.54, 7.2, 1.64]]}}, "density": {"method": "It's an input.", "g_per_cm3": 2.43}, "pressure": {"method": "The static pressure at that density, in r²SCAN+rVV10 by our DFT code.", "known_error": "It was within 1.5 GPa of VASP's in 19 films. It depends on the quench, and isn't a prediction of a deposited film's stress.", "gpa": -6.5}, "thermal_conductivity": {"method": "Calculated by the harmonic theory of Allen and Feldman, in r²SCAN+rVV10 without spin, by our plane-wave PAW DFT code. That relaxed the cell's atoms again at its volume, to 0.003 eV/Å, and found its force constants by perturbation theory, at 500 eV and the k-point (¼, ¼, ¼). They were interpolated to 4×4×4 wavevectors. The long-ranged forces of the Born charges are left out in this cell, where the filled and empty levels at that k-point, which may be a defect's, lie within 0.5 eV, and the levels there are smeared by 0.05 eV. A mode's diffusivity sums its couplings to the others by the heat flux, and we gave that sum's delta function a Gaussian's standard deviation of 1.6 meV, which is four spacings of the lower half of the modes. The modes have Bose–Einstein statistics, and the structure is frozen at every temperature. Anharmonicity, the long free paths of sound waves, any electrons' heat and a film's interfaces are left out.", "known_error": "It failed its check, and can read far too low. For 17 films of silicon nitride, silicon and carbon at room temperature, it gave a median 0.7 of the measured value, and 0.4 to 1.0 for eight in ten. It told them apart no better than one constant does. Hydrogenated silicon came out at a third of the measured value, and a bulk diamond-like carbon at under a tenth. Three carbon films read 0.8 to 1.5 at room temperature, and 0.4 to 0.9 at 100 K.", "cautions": ["Some of these results are doubtful; see the notes after them."], "at_300_k_w_per_m_k": 1.01, "along_x_y_and_z_at_300_k_w_per_m_k": [1.24, 0.922, 0.852], "by_temperature_w_per_m_k": {"100 K": 0.432, "150 K": 0.663, "200 K": 0.823, "250 K": 0.931, "300 K": 1.01, "400 K": 1.1, "500 K": 1.15, "600 K": 1.18}, "notes_on_the_results": {"cautions": ["In this cell, halving or doubling the Gaussian changes the value at 100 K by 18%."]}}, "run_times": ["r²SCAN+rVV10 relaxation, perturbation theory and Allen–Feldman sums in our DFT code (108 atoms): 529 s on 16 vCPUs (AMD EPYC)."]}